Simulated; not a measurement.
{"formula": "Sn2S3", "space_group": "Pnma", "property": "point defect", "of": {"defect": "Se on S's site", "site": ["S", "4c", 0.2844, 0.25, 0.7122]}, "method": {"name": "r²SCAN+rVV10 supercell at one k-point, searched from several starting structures in PBEsol, corrected for its size, and set against HSE06's band edges, with the energies of the states that are stable or nearly so from a larger supercell of 120 atoms", "program": "VASP 6.6.1, with our DFT code for the band edges and the permittivity, and pydefect 0.10.1 for the correction", "known_error": "This sort of defect wasn't checked systematically, but donors' levels deeper than 0.1 eV were 0.4 eV from measured ones on average, and anion vacancies' 0.6 eV; formation energies were 0.5 eV off for Schottky and Frenkel pairs, nearly all in halides, and a like calculation of neutral oxygen vacancies was 0.8 eV off; those tests had no larger supercell."}, "caution": "The crystal's structure or ground state is in some doubt; see the notes after the results.", "values": {"host_band_gap_eV": 1.24, "stable_charges": [0], "transition_levels": [], "formation_energy_with_fermi_level_at_valence_band_top_eV": {"+2": 0.59, "+1": 0.18, "0": 0.05, "-2": 2.99}, "formation_energy_with_fermi_level_in_mid_gap_eV": 0.05, "growth_for_these_energies": {"favours_the_defect": "most", "chemical_potentials_from_elements_at_0_K_eV": {"Se": -0.42, "S": -0.52}, "in_equilibrium_with": ["solid SnS₂ from the Materials Project", "solid SnSe from the Materials Project"]}}, "structure": {"cell": {"a": 8.974, "b": 3.758, "c": 14.084}, "sites": [["Sn", "4c", 0.0213, 0.25, 0.1682], ["Sn", "4c", 0.163, 0.25, 0.5517], ["S", "4c", 0.0199, 0.25, 0.3935], ["S", "4c", 0.1633, 0.25, 0.996], ["S", "4c", 0.2844, 0.25, 0.7122]], "relaxed_in": "r²SCAN+rVV10", "starting_structure": "a measured one from the Crystallography Open Database"}, "ground_state": {"method": "r²SCAN+rVV10", "program": "our DFT code", "energy_above_hull_meV_per_atom": 0, "magnetic_order": "none"}, "notes_on_the_results": {"notes": ["Charges from +2 to −2 were calculated, in a supercell of 60 atoms whose images lie 9.7 Å apart. There, at one mean-value k-point, away from Γ, VASP relaxed 63 defect structures with PBEsol, and then, with r²SCAN+rVV10, the best at each charge that the defect held. A relaxation stops, often at its first step in the second functional, once it is predicted to gain under 4 meV more in the first or 8 meV in the second, and that gain is counted. One that runs out of steps may have up to 50 meV left. The size correction (after Kumagai and Oba) uses a static permittivity of 16 to 21 by axis. Each of three sites of S had its own search through the charges. The numbers here are for the site S3, on which the defect costs least in r²SCAN+rVV10, to within 0.1 eV, in mid-gap.", "Aligned by the mean electrostatic potential, HSE06's valence-band top lies 0.24 eV below r²SCAN+rVV10's, and its conduction-band bottom 0.19 eV above r²SCAN+rVV10's, whose gap is 0.82 eV with the supercell's settings. These values leave out spin–orbit coupling, which hardly changes the ground state's gap. Unless it is said below, a deep level stays put while those edges move, so its depth changes by that edge's shift.", "With r²SCAN+rVV10, VASP also relaxed the states that are stable or nearly so in a larger supercell, of 120 atoms whose images lie 14.4 Å apart, and corrected them likewise. That changed their energies by −0.07 eV at +1 and −0.01 eV at 0. The results include those changes, while the structures and any other state's energy are the first cell's. Counting from the valence-band top, the first cell alone gave no level in the gap.", "The defect is neutral at every Fermi level, with no level in the gap. No positive state was found to be stable in the gap (though the crossing (+1/0) lies only 0.13 eV inside the valence band). No negative state was found to be stable in the gap (though the crossing (0/−2) lies only 0.23 eV inside the conduction band).", "At a charge of 0, it has 3 Sn at 2.60 to 2.75 Å, where S had 3 Sn at 2.51 to 2.64 Å.", "The levels on the other sites are only for information, and are from r²SCAN+rVV10's energies in the first supercell, counted from HSE06's valence-band top. On S1 it costs 0.01 eV more in mid-gap, and has no level in the gap. On S2 it costs 0.01 eV more in mid-gap, and has no level in the gap.", "At a charge of +2, +1 and −2, where it isn't stable, the last carriers may be the band's own, which only so small a cell holds near the defect. An electron that might trap itself beside it wasn't sought. Only the nearest neighbours are listed, so longer bonds may be left out. An element's sites are numbered in the order in which the structure lists them.", "The remaining notes are on the crystal's structure and ground state.", "At its size, the gap in r²SCAN+rVV10 is typically 20 to 40% too narrow, by our tests, and can be under half the real one."]}, "run_times": {"this_property": ["Our DFT code, r²SCAN single point, 2 runs (20 atoms): 13 s (20 k-points) and 23 s (84 k-points) on 4 vCPUs (AMD EPYC).", "Our DFT code, r²SCAN single point with band energies, 3 runs (20 atoms, 48 k-points): from 8 s (bands at 18 k-points) to 13 s (bands at 75 k-points) on 16 vCPUs (AMD EPYC), summing to 31 s.", "Our DFT code, r²SCAN single point with band energies, 2 runs (20 atoms): 23 s (48 k-points, bands at 5 k-points) and 55 s (42 k-points, bands at 4 k-points) on 4 vCPUs (AMD EPYC).", "Our DFT code, HSE06 single point with band energies (20 atoms, 32 k-points, bands at 6 k-points): 1.7 min on 32 vCPUs (AMD EPYC).", "Our DFT code, r²SCAN DFPT Γ-point phonons, permittivity and Born charges with their ground state (20 atoms, 48 k-points, further k-points of its own for the field's response): 94 s on 16 vCPUs (AMD EPYC).", "pydefect, finite-size charge corrections, 61 runs: 2 to 4 s each on 4 vCPUs, summing to 2.1 min.", "Its runs, timed or not, include those on the perfect crystal, and any on an element, but not those behind its hull of competing phases."]}}